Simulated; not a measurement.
{"formula": "Ge", "space_group": "Fd-3m", "property": "point defect", "of": {"defect": "Ba on Ge's site"}, "method": {"name": "DD-RSH-CAM supercell at one k-point, with the atoms relaxed from where r²SCAN left them after a search in PBEsol, and corrected for its size, with r²SCAN's changes of energy in a larger supercell of 256 atoms", "program": "VASP 6.6.1, with our DFT code for the band gap and the permittivities, our DFT code for the step to the valence-band top, and pydefect 0.10.1 for the correction", "known_error": "This sort of defect wasn't checked systematically, but donors' levels deeper than 0.1 eV were 0.4 eV from measured ones on average, and anion vacancies' 0.2 eV; those tests had no larger supercell and no relaxation in the hybrid. This method failed a later check on impurities in Ge, which was that check's only host with a gap under 1 eV. It missed 3 of 7 measured levels, and we allowed at most a fifth. With each missed one put at a band edge, it was off by 30% of the gap on average, and a guess of mid-gap by 38%. That leaves out 23 more, which it hadn't settled or hadn't been run for. Any check of this hybrid's levels against measurement, here or in the notes, used r²SCAN's step from the supercell's highest filled level to the valence-band top. None was repeated with the hybrid's own step, which is used here. That step is calculated in our DFT code, and is taken to be the same in VASP. None of our checks against measurement used the larger supercell that is used here, or its k-point."}, "notes": ["Charges from 0 to −2 were calculated, in a supercell of 54 atoms whose images lie 12.0 Å apart. There, at one mean-value k-point, away from Γ, VASP relaxed nine defect structures with PBEsol, and then, with r²SCAN, the best at each charge that the defect held. A relaxation stops, often at its first step in the second functional, once it is predicted to gain under 4 meV more in the first or 8 meV in the second, and that gain is counted. One that runs out of steps may have up to 50 meV left. The size correction (after Kumagai and Oba) uses a static permittivity of 17.5. Across a direct gap of only 0.37 eV that permittivity may be too large, and so the correction too small."], "caution": "The crystal's structure or ground state is in some doubt; see the notes after the results.", "values": {"host_band_gap_eV": 0.69, "stable_charges": null, "transition_levels": [{"charges": "0/-1", "above_valence_band_eV": 0.25, "below_conduction_band_eV": 0.43}, {"charges": "-1/-2", "above_valence_band_eV": null, "below_conduction_band_eV": null}]}, "structure": {"origin_choice": 2, "cell": {"a": 5.673}, "sites": [["Ge", "8a", 0.125, 0.125, 0.125]], "relaxed_in": "r²SCAN", "starting_structure": "a measured one from the Crystallography Open Database"}, "ground_state": {"method": "r²SCAN", "program": "our DFT code", "energy_above_hull_meV_per_atom": 0, "magnetic_order": "none"}, "notes_on_the_results": {"notes": ["VASP then relaxed the perfect cell and three of the defect's structures in DD-RSH-CAM, on the same lattice. The perfect cell's atoms hardly moved. The valence-band top is the perfect cell's highest level, moved by DD-RSH-CAM's own step from its k-point to the true top, and the gap of 0.7 eV is DD-RSH-CAM's by our DFT code. The step from the perfect cell's highest filled level to the valence-band top is 0.26 eV, by two DD-RSH-CAM runs in our DFT code on r²SCAN's structures: the perfect supercell at its one k-point, and the crystal's own cell on a k-mesh. Having only one k-point shifts that level, usually downwards through the exact exchange, and counting the step from it cancels that error. DD-RSH-CAM's share of exact exchange falls from 100% at short range to 6% at long range, which is the inverse of the crystal's electronic permittivity, and is half way between at 0.4 Å.", "With r²SCAN, VASP also relaxed the states that come within 1 eV of being stable in a larger supercell, of 256 atoms whose images lie 19.7 Å apart, and corrected them likewise. That changed their energies by +0.82 eV at 0, +0.37 eV at −1 and +0.08 eV at −2. That cell is body-centred cubic, and its one k-point, the zone's corner P, at (¼, ¼, ¼), keeps the whole symmetry of a tetrahedral site. The first cell's k-point doesn't, and so it splits degenerate levels, and can lower a defect's energy and distort it falsely. So a distortion that is described here may be partly or wholly false. DD-RSH-CAM wasn't run in that cell, and its energies at those charges are given the same changes. A still larger cell might move a level by up to as much again, either way.", "The structure changes from the first supercell to the larger, by about 0.4 Å at a charge of 0. So that change of energy includes a change of form, which the hybrid may not share, and the levels beside such a charge are less sure.", "Only one spin was run at each charge in the larger supercell. At a charge of 0, a state with more unpaired electrons may lie as low there or lower, and would then move any level beside that charge. So near a band edge, and at so high a charge, (−1/−2) may not lie in the gap at all, given the error of the correction for the cell's size. That leaves the list of stable charges and the level (−1/−2) unsettled.", "As the Fermi level rises through the gap, the defect's charge seems to go from 0 to −1, then −2. (0/−1) lies 0.25 eV above the valence-band top and 0.43 eV below the conduction-band bottom. (−1/−2) isn't settled, and came out 0.42 eV above the valence-band top and 0.27 eV below the conduction-band bottom. No positive state was found to be stable in the gap.", "At a charge of −2, it has 10 Ge at 3.15 to 3.58 Å, where Ge had 4 Ge at 2.46 Å, and lies 1.4 Å off the site, and 2 Ge atoms have moved 1.4 Å away from the defect's site. At a charge of −1, with one unpaired electron and 52% of the atoms' spin on four Ge, it has 10 Ge at 3.13 to 3.54 Å, where Ge had 4 Ge at 2.46 Å, and lies 1.4 Å off the site, and 2 Ge atoms have moved 1.2 Å away from the defect's site. At a charge of 0, it has 10 Ge at 2.88 to 3.49 Å, where Ge had 4 Ge at 2.46 Å, and lies 1.4 Å off the site, and one Ge atom has moved 1.3 Å away from the defect's site.", "The defect's own relaxation in DD-RSH-CAM gained 0.01 eV at 0, 0.01 eV at −1 and 0.01 eV at −2.", "No figures are given for its capture of a hole at a charge of −2, since the atoms' relaxation between the two charges was calculated only in the first supercell, whose k-point can distort them falsely.", "No run was made at a positive charge, since the search stops where PBEsol shows no level of the defect's own for more holes, so such a state isn't ruled out.", "Each charge's spin was chosen at a k-point that splits degenerate levels, and in PBEsol unless another came close there, so a higher one may be the true one. At a charge of 0 the larger supercell changed the energy by far more than is usual, which may come from the first cell's k-point or from a change of structure, so the energies and levels there are less sure. Only the nearest neighbours are listed, so longer bonds may be left out.", "The remaining notes are on the crystal's structure and ground state.", "In r²SCAN, a gap as narrow as this crystal's is often half the real one, or less."]}, "run_times": {"this_property": ["Our DFT code, r²SCAN DFPT permittivity and Born charges with their ground state (2 atoms, 9×9×9 k-mesh, further k-points of its own for the field's response): 17 s on 4 vCPUs (Intel Xeon).", "Our DFT code, RPA@r²SCAN dielectric matrix at one q-point with its ground state (2 atoms, 2×2×2 k-mesh, 410 empty bands, 150 eV screening cutoff): 4 s on 4 vCPUs (Intel Xeon).", "Our DFT code, DD-RSH-CAM single point (2 atoms, 7×7×7 k-mesh): 5 s on 16 vCPUs (AMD EPYC).", "Our DFT code, DD-RSH-CAM's screened stand-in single point with band energies (2 atoms, 7×7×7 k-mesh, bands at 3 k-points): 13 s on 16 vCPUs (AMD EPYC).", "Our DFT code, r²SCAN single point (2 atoms, 6×6×6 k-mesh): 4 s on 4 vCPUs (Intel Xeon).", "Our DFT code, HSE06 single point with band energies (2 atoms, 7×7×7 k-mesh, bands at 3 k-points): 10 s on 16 vCPUs (AMD EPYC).", "Our DFT code, r²SCAN single point with band energies (2 atoms, 7×7×7 k-mesh, bands at 4 k-points): 5 s on 4 vCPUs (Intel Xeon).", "Our DFT code, r²SCAN DFPT Γ-point phonons, permittivity and Born charges with their ground state (2 atoms, 9×9×9 k-mesh, further k-points of its own for the field's response): 20 s on 4 vCPUs (Intel Xeon).", "pydefect, finite-size charge corrections, 14 runs: 1 to 3 s each on 4 vCPUs, summing to 31 s.", "Our DFT code, DD-RSH-CAM single point of the perfect supercell for the step to the valence-band top (54 atoms, 1 k-point): 64 s on 16 vCPUs (Intel Xeon).", "Our DFT code, DD-RSH-CAM single point with band edges for the step to the valence-band top (2 atoms, 576 k-points): 32 s on 16 vCPUs (Intel Xeon).", "Its runs, timed or not, include those on the perfect crystal, and the semilocal search for the defect's structures."]}}